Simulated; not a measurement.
{"formula": "C7H3OClF2", "space_group": "P-1", "property": "electric field gradients and quadrupole couplings", "method": {"name": "r²SCAN+rVV10", "program": "dft", "known_error": "In our tests on 74 crystals, 83 quadrupole couplings of various elements lay typically 10% from the measured ones, and within 25% four times in five, though small ones can be far off."}, "notes": ["The gradients are for atoms at rest. Vzz is the tensor's principal value of largest size. A coupling is the size of eQVzz/h, for the isotope's tabulated quadrupole moment Q (Stone, IAEA, INDC(NDS)-0833, 2021). A site's number counts its element's sites in the structure's order.", "Our tests had no ²H. Where water or a CH₃, NH₃ or NH₄ group turns, a measured coupling is an average, and can be far smaller.", "The remaining notes are on the crystal's structure and ground state.", "In a crystal of molecules, the gap in r²SCAN+rVV10 was typically 35 to 45% narrower than by G₀W₀ in our tests."], "caution": "Some of these results are doubtful; see the notes after them.", "values": {"sites": {"C1": {"Vzz_1e21_V_per_m2": 4.15, "asymmetry": 0.84}, "C2": {"Vzz_1e21_V_per_m2": -3.69, "asymmetry": 0.96}, "C3": {"Vzz_1e21_V_per_m2": 3.13, "asymmetry": 0.25}, "C4": {"Vzz_1e21_V_per_m2": -1.41, "asymmetry": 0.44}, "C5": {"Vzz_1e21_V_per_m2": 2.93, "asymmetry": 0.2}, "C6": {"Vzz_1e21_V_per_m2": -3.75, "asymmetry": 0.57}, "C7": {"Vzz_1e21_V_per_m2": 3.14, "asymmetry": 0.37}, "H1": {"Vzz_1e21_V_per_m2": 2.84, "asymmetry": 0.05, "isotope": "2H", "quadrupole_coupling_size_MHz": 0.197, "highest_NQR_line_MHz": 0.15}, "H2": {"Vzz_1e21_V_per_m2": 2.84, "asymmetry": 0.06, "isotope": "2H", "quadrupole_coupling_size_MHz": 0.196, "highest_NQR_line_MHz": 0.15}, "H3": {"Vzz_1e21_V_per_m2": 2.86, "asymmetry": 0.05, "isotope": "2H", "quadrupole_coupling_size_MHz": 0.198, "highest_NQR_line_MHz": 0.151}, "O": {"Vzz_1e21_V_per_m2": -14.5, "asymmetry": 0.25, "isotope": "17O", "quadrupole_coupling_size_MHz": 9.0, "highest_NQR_line_MHz": 2.67}, "Cl": {"Vzz_1e21_V_per_m2": 30.2, "asymmetry": 0.32, "Vzz_axis": "towards a neighbouring C", "isotope": "35Cl", "quadrupole_coupling_size_MHz": 59.6, "highest_NQR_line_MHz": 30.3}, "F1": {"Vzz_1e21_V_per_m2": 28.3, "asymmetry": 0.22}, "F2": {"Vzz_1e21_V_per_m2": 28.1, "asymmetry": 0.17}}}, "structure": {"cell": {"a": 6.793, "b": 6.989, "c": 7.977, "alpha": 95.18, "beta": 104.26, "gamma": 116.26}, "sites": [["C", "2i", 0.0497, 0.2667, 0.4319], ["C", "2i", 0.1345, 0.2745, 0.6107], ["C", "2i", 0.1567, 0.2381, 0.313], ["C", "2i", 0.3332, 0.2528, 0.6749], ["C", "2i", 0.3546, 0.2166, 0.3755], ["C", "2i", 0.411, 0.2509, 0.8632], ["C", "2i", 0.442, 0.2246, 0.5535], ["H", "2i", 0.0863, 0.2322, 0.174], ["H", "2i", 0.404, 0.7917, 0.3985], ["H", "2i", 0.4387, 0.1934, 0.2827], ["O", "2i", 0.309, 0.241, 0.9671], ["Cl", "2i", 0.3098, 0.7361, 0.0627], ["F", "2i", 0.0202, 0.3017, 0.7156], ["F", "2i", 0.1441, 0.7166, 0.6228]], "relaxed_in": "r²SCAN+rVV10", "starting_structure": "a measured one from the Crystallography Open Database"}, "ground_state": {"method": "r²SCAN+rVV10", "program": "dft", "energy_above_hull_meV_per_atom": 282, "magnetic_order": "none"}, "notes_on_the_results": {"notes": ["By Löwdin's projections, Cl's p orbital along the axis of Vzz holds 1.35 electrons, and the two across it 1.91 each on average. These counts move charge from anions to cations, so they compare only between sites with like neighbours, and to about 0.03 electron. In our tests such counts followed large changes of a gradient, but not always those of about 10%.", "Where the asymmetry is near 1, Vzz's sign and axis say little.", "The remaining notes are on the crystal's structure and ground state.", "Its volume ends 5% smaller than in the measured structure from which it began. The calculation leaves out thermal and zero-point expansion."]}, "run_times": {"this_property": ["r²SCAN+rVV10 single point with electric field gradients (28 atoms, 120 k-points): 23 s on 16 vCPUs (Intel Xeon).", "r²SCAN+rVV10 single point (28 atoms, 120 k-points): 22 s on 16 vCPUs (Intel Xeon).", "Together these used 12 vCPU-minutes."]}}